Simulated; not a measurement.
{"formula": "Gd2SCl4", "space_group": "C2/c", "property": "effective masses", "method": {"name": "r²SCAN without spin–orbit coupling or phonons, as the bare bands' conductivity masses, averaged over each edge's carriers at 300 K", "program": "The DFT code and BoltzTraP2 26.3.1", "known_error": "We have no test on magnets or on bands as narrow as its electrons' and holes', whose masses depend strongly on the functional, and whose real carriers often hop as small polarons."}, "notes": ["A carrier's mass is the harmonic mean over directions.", "The distance to the next band is the least at one k-point, among the states within 0.1 eV of the edge.", "Spin–orbit coupling on its heavy atoms can change the masses markedly.", "The moments are held in their order, which a real crystal may have lost at 300 K. Another order, even of nearly the same energy, can halve or double a heavy mass.", "Values are capped at 50 mₑ. A heavier mass is only rough, and the interpolation's noise can make it far too light.", "Coordinates of k are in the reciprocal axes of the conventional cell.", "The remaining notes are on the crystal's structure and ground state.", "The gap of a halide in r²SCAN is typically 25 to 35% too narrow, by our tests.", "r²SCAN can choose the wrong magnetic order, or give one to a crystal that really has none."], "caution": "Some of these results are doubtful; see the notes after them.", "structure": {"cell": {"a": 15.255, "b": 6.374, "c": 6.949, "beta": 98.03}, "sites": [["Gd", "8f", 0.1076, 0.2055, 0.0777], ["S", "4e", 0, 0.9358, 0.25], ["Cl", "8f", 0.0899, 0.3992, 0.4222], ["Cl", "8f", 0.2191, 0.0809, 0.8192]], "relaxed_in": "r²SCAN", "starting_structure": "a calculated one from the Materials Project"}, "values": {"electron_mass_mₑ": "over 50", "electron_masses_by_direction_mₑ": {"at 4° from c": "over 50", "along b": "over 50", "at 4° from the normal to the bc plane": "over 50"}, "electron_density_of_states_mass_mₑ": "over 50", "conduction_bottom_at": "Γ", "distance_to_the_next_conduction_band_of_its_spin_eV": 0.0, "hole_mass_mₑ": 3.3, "hole_masses_by_direction_mₑ": {"along c": 1.6, "along b": 6.0, "normal to the bc plane": 11}, "hole_density_of_states_mass_mₑ": 6.2, "effective_density_of_valence_states_at_300_K_per_cm3": 3.8e+20, "valence_top_at": "near k = (0, 0.39, 0)", "distance_to_the_next_valence_band_of_its_spin_eV": 0.0}, "ground_state": {"method": "r²SCAN", "program": "dft", "energy_above_hull_meV_per_atom": 2, "magnetic_order": "antiferromagnetic", "kind_of_order_is_decided_in_this_method": false}, "notes_on_the_results": {"notes": ["The conduction band comes within 0.02 eV of its bottom at a point near k = (0, 0.39, 0) too.", "Electrons, whose edge lies at Γ: 220 mₑ at 4° from c, 280 along b and 960 at 4° from the normal to the bc plane, with a harmonic mean of 330. Their band comes within 0.02 eV of that edge at a point near k = (0, 0.39, 0), where the gap counts as direct. Their density-of-states mass, with all bands and valleys, is 61 mₑ. At the edge's own wavevector, the next band of its spin lies 0.02 eV higher. Among the states within 0.1 eV of the edge, that vertical distance falls to zero.", "HSE06 puts the conduction bottom at zone-boundary point k = (1, 0, 0), so the electrons' masses may differ from these.", "The conduction bottom is probably gadolinium's empty 4f level, as it chiefly was in 161 of the 162 similar crystals with such heavy electrons whose edges we analysed. The electrons' masses then depend strongly on where that level falls, and in one repeat a second code's was nearly three times as heavy.", "The remaining notes are on the crystal's structure and ground state.", "Learned potentials relaxed some other structures of this formula and put them higher, and DFT didn't calculate them, so one may still be lower.", "The magnetic order is undecided, since the lowest states are too close to rank with confidence."]}, "run_times": {"this_property": ["r²SCAN single point with band energies, 6 runs (14 atoms, 120 k-points, spin-polarised): from 15 s (bands at 1 k-point) to 92 s (bands at 320 k-points) on 16 vCPUs (AMD EPYC), summing to 6.5 min.", "BoltzTraP2, band interpolation and Boltzmann transport (14 atoms, 36 bands, 563 irreducible k-points): 14 s on 4 vCPUs (AMD EPYC).", "Together these used 1.7 vCPU-hours."]}}